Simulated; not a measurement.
{"step": "a step that breaks Si157–H247 and N246–H249 and forms Si157–H249 and N246–H247, which the search gave in place of Si–Si + NH₃ → Si–NH₂ + H–Si", "site": "a vacancy of O", "place": "1.8 Å into the amorphous SiO₂ from interface 1, amorphous InGaZnO₄ under amorphous SiO₂", "stack": "amorphous SiO₂ on amorphous InGaZnO₄ (model 2)", "model": "The clean cell has 245 atoms and is 11.0 × 11.0 Å in the plane. It repeats 14 Å of amorphous InGaZnO₄ and 13 Å of amorphous SiO₂, with no vacuum. The periodic stack has 14 Å of amorphous InGaZnO₄ and 13 Å of amorphous SiO₂, with two abrupt interfaces and no hydrogen. Both glasses were melted and quenched together, with walls to keep their cations from mixing, on the learned potential NEP89, and then annealed on the learned potential PET-MAD, while a restraint kept the layers from polarising along the normal. This one was chosen from 8 that r²SCAN relaxed, by their energies, gaps, built-in fields and odd coordinations. r²SCAN aged it by keeping whichever of 280 local disturbances lowered it, and relaxed its atoms and its period at a fixed area. It is one model of many possible local structures.", "method": "Plane-wave PAW DFT in our DFT code, with waves that fade out about a cutoff of 510 eV and end at 561, the one k-point (¼, ¼, ¼) and 0.01 eV of Gaussian smearing. A model of springs sketched routes for this step, with its possible partners and the sides from which they meet. A learned potential followed those, and proposed 4 routes. The meta-GGA r²SCAN took a single point at each one's top, and relaxed the ends of the lowest 3, with all atoms free in a fixed lattice. It ran a climbing-image nudged elastic band of five inner images on 2 of them, and the one with about the lowest top is given, with a preference for the named bonds and for low ends. That path's top came before one of its bonds broke, so it was run again for the part in which that breaks, which is the part given. The values in the screened hybrid HSE06, the double range-separated hybrid HISS, r²SCAN+rVV10 and the GGA RPBE are single points on r²SCAN's structures. The periodic images of each stage's fitted dipole are removed by this study's own model of layered dielectrics. Every functional's start, top and end were solved with a search for lower electronic states. This is one step at one site of one model, and another mechanism can be lower. The energies have no vibrations, tunnelling or temperature.", "known_errors": "Against 10 measured activation energies of H₂'s reaction with dangling bonds and of the H's loss, with zero-point terms, HSE06 was 0.35 eV off on average (16% of their size). That missed our marks, but beat predicting no change between like cases. The others' mean misses were: HISS 0.36 eV (17%), r²SCAN 0.39 eV (18%). At the Si and Ge of a channel, its barriers counted from H₂ in the gas were on average 0.33 eV too low (21%), and its energies to free an H atom 0.48 eV too high (18%). Some of the measured barriers count from H₂ dissolved in the oxide, which could move that first error by 0.1 eV (6%) either way. Those are all in Si, SiGe, SiC or SiO₂, and no other material's, passivant's or step's energy was checked. In 162 cases drawn at random, a wider search from another seed found a top over 0.1 eV lower in r²SCAN for 11, by up to 1.05 eV (65% of its barrier). In 124 cases, VASP's r²SCAN barrier on the same structures differed by 0.01 eV on average (0.9%). A site alone was relaxed once from the clean stack's structure, with no search for lower forms. ", "notes": ["The path was begun for the named step, so a more direct one between these ends can be much lower.", "In r²SCAN the step between the relaxed ends differs from its name, as Si157–H247 also breaks, Si157–Si164 is parted at both ends, N246–H247 also forms and Si164–N246 is bonded at both ends.", "In r²SCAN the molecule has already come apart at the start, which lacks N246–H247.", "In r²SCAN the path passes a well of at least 0.22 eV, so it is more than one step, and only one of its tops was climbed.", "This is only the part of a route in which N246–H249 breaks, and its start is a well on that route. ", "The hybrids' values are single points on r²SCAN's path.", "In HSE06, HISS, r²SCAN, r²SCAN+rVV10 and RPBE the top has an electron in the stack's own bands, or on atoms further from the site. Its energy then may depend on this thin cell, so no barrier or reaction energy uses it."], "conventions": "The reaction energy is the end's less the start's. Each is this route's own local minimum, with the reactants or the products side by side, and their lowest form can lie well under it. Atoms keep their numbers in the clean stack, but for added ones and the site's own H, which follow those, and z runs across the layers. Each near atom is given in one periodic image, so a bond may cross the cell's edge. An IAO charge is an atom's charge in our DFT code's intrinsic atomic orbitals.", "bonds_in_r²SCAN": {"broken": ["Si157–H247", "N246–H249"], "formed": ["Si157–H249", "N246–H247"]}, "reaction_energy_eV": {"HSE06": 0.0, "HISS": 0.0, "r²SCAN": 0.0, "r²SCAN+rVV10": 0.0, "RPBE": 0.0}, "eV over the neutral site alone and NH₃ in the gas": {"start": {"HSE06": -1.93, "HISS": -2.4, "r²SCAN": -2.25, "r²SCAN+rVV10": -2.54, "RPBE": -0.52}, "end": {"HSE06": -1.93, "HISS": -2.4, "r²SCAN": -2.25, "r²SCAN+rVV10": -2.54, "RPBE": -0.52}}, "agreement_of_the_functionals": {"all_give_the_reaction_energy_one_sign": true}, "paths": {"r²SCAN": {"note": "These energies are of the electronic state that the band followed. With the atoms unmoved, the search for lower states lowered the top by 0.22 eV. Only the start, top and end were searched.", "distance_along_it_angstrom": [0.0, 2.67, 5.02, 5.81, 8.38, 10.84, 12.63], "uncorrected_energy_eV": [0.0, 0.0], "lengths_angstrom": {"Si157–Si164": [3.81, 3.65, 4.14, 4.16, 3.76, 3.81, 3.81], "Si157–H247": [1.45, 1.74, 2.78, 2.73, 3.12, 3.75, 4.26], "Si157–H249": [2.9, 3.57, 4.04, 3.7, 2.56, 1.44, 1.45], "Si164–N246": [1.69, 1.74, 1.84, 1.84, 1.83, 1.68, 1.69], "N246–H247": [2.55, 1.43, 1.03, 1.02, 1.02, 1.01, 1.01], "N246–H249": [1.0, 1.02, 1.03, 1.03, 1.04, 2.49, 2.55]}}}, "hydrogen's_vibrations_in_r²SCAN": {"moving_atoms_with_all_others_held": ["H247", "H249"], "harmonic_modes_per_cm": {"start": [394, 849, 900, 1135, 2396, 3533], "top": [610, 976, 1141, 1517, 3042, 3296], "end": [446, 849, 902, 1217, 2394, 3458]}, "note": "The top's unstable mode needs atoms that are held here, so it isn't among these, and the top's zero-point term keeps a mode too many.", "zero_point_energy_to_add_eV": {"barrier": {"H": 0.085, "D": 0.06}, "reverse_barrier": {"H": 0.081, "D": 0.058}, "reaction_energy": {"H": 0.004, "D": 0.003}}}, "electrons_in_HSE06": {"gap of amorphous InGaZnO₄, eV": 2.62, "start": {"iao_charges": {"N246": -0.98, "H247": -0.19, "H248": 0.31, "H249": 0.32, "Si164": 1.77, "Si157": 1.48}, "localised orbitals over the valence edge of amorphous InGaZnO₄": [{"eV": 0.32, "spin": "both", "filling": 1.0, "largest_shares": {"N246": 0.62}}]}, "top": {"iao_charges": {"N246": -0.74, "H247": 0.36, "H248": 0.35, "H249": 0.34, "Si164": 1.81, "Si157": 1.24}, "hirshfeld_spins": {"Si157": -0.51, "O233": -0.09}}, "end": {"iao_charges": {"N246": -0.98, "H247": 0.31, "H248": 0.32, "H249": -0.18, "Si164": 1.77, "Si157": 1.48}, "localised orbitals over the valence edge of amorphous InGaZnO₄": [{"eV": 0.31, "spin": "both", "filling": 1.0, "largest_shares": {"N246": 0.63}}]}}, "ends_in_r²SCAN": {"start": [{"atom": "N246", "bonds_angstrom": {"H249": 1.004, "H248": 1.009, "Si164": 1.685}, "bond_angles_degrees": [110.6, 120.8, 123.6]}, {"atom": "H247", "bonds_angstrom": {"Si157": 1.449}}, {"atom": "H248", "bonds_angstrom": {"N246": 1.009}}, {"atom": "H249", "bonds_angstrom": {"N246": 1.004}}, {"atom": "Si164", "bonds_angstrom": {"O95": 1.617, "O210": 1.62, "O237": 1.63, "N246": 1.685}, "bond_angles_degrees": [103.8, 106.8, 106.9, 110.1, 111.5, 117.5]}, {"atom": "Si157", "bonds_angstrom": {"H247": 1.449, "O177": 1.627, "O186": 1.635, "O233": 1.649}, "bond_angles_degrees": [107.5, 108.1, 108.4, 109.0, 109.2, 114.5]}], "end": [{"atom": "N246", "bonds_angstrom": {"H248": 1.005, "H247": 1.009, "Si164": 1.685}, "bond_angles_degrees": [110.5, 120.7, 123.7]}, {"atom": "H247", "bonds_angstrom": {"N246": 1.009}}, {"atom": "H248", "bonds_angstrom": {"N246": 1.005}}, {"atom": "H249", "bonds_angstrom": {"Si157": 1.449}}, {"atom": "Si164", "bonds_angstrom": {"O95": 1.617, "O210": 1.62, "O237": 1.63, "N246": 1.685}, "bond_angles_degrees": [103.8, 106.8, 106.9, 110.2, 111.4, 117.5]}, {"atom": "Si157", "bonds_angstrom": {"H249": 1.449, "O177": 1.626, "O186": 1.635, "O233": 1.649}, "bond_angles_degrees": [107.5, 108.1, 108.4, 109.0, 109.3, 114.4]}]}, "near_atoms_in_r²SCAN_angstrom": {"start": {"H249": [0.25, 0.27, 0.16], "N246": [-0.02, 0.6, 1.07], "H247": [-1.06, 0.76, -1.26], "H248": [0.36, 0.0, 1.78], "Si164": [-1.4, 1.52, 1.37], "O134": [1.75, -1.87, -0.54], "Si157": [-1.67, -0.36, -1.93], "O210": [-1.67, 2.53, 0.13], "O177": [-2.34, -1.33, -0.81], "O233": [-0.51, -1.09, -2.86], "O95": [-1.13, 2.33, 2.74], "O180": [2.41, 2.15, -1.15], "O237": [-2.79, 0.73, 1.65], "O116": [1.56, -1.06, 3.16], "In36": [1.18, -2.35, -2.41], "O76": [0.0, 1.9, -3.43], "Si156": [-2.81, -2.48, 0.23], "O186": [-2.83, 0.19, -2.94], "Si143": [2.15, -2.5, 2.66], "Si174": [-2.5, 3.52, -0.83], "Si160": [-3.52, -0.55, 2.3], "Zn56": [-0.22, 0.29, -4.39], "O220": [0.36, 0.93, 4.44], "O182": [3.75, 0.54, 2.47], "Si152": [-0.03, 2.43, 3.91], "Si171": [1.48, -0.24, 4.56], "O79": [-2.6, 3.11, -2.39], "O90": [-1.98, -3.83, -2.28], "Zn44": [-4.11, -1.07, -3.67]}, "top, those over 0.1 Å from the start": {"H249": [0.0, 0.0, 0.0], "N246": [-0.35, -0.02, 0.98], "H247": [-0.84, -0.92, 1.05], "H248": [0.45, -0.09, 1.62], "Si164": [-1.46, 1.39, 1.33], "O134": [1.68, -1.72, -0.59], "Si157": [-1.6, -0.45, -1.94], "O210": [-1.79, 2.12, -0.04], "O177": [-2.26, -1.6, -0.93], "O233": [-0.54, -1.17, -2.99], "O95": [-0.59, 2.27, 2.32], "O180": [2.37, 2.23, -1.09], "O237": [-2.76, 0.76, 2.02], "In36": [1.29, -2.34, -2.5], "Si156": [-2.93, -2.58, 0.19], "O186": [-2.85, 0.2, -2.81], "Si174": [-2.52, 3.37, -0.81], "Si160": [-3.56, -0.61, 2.38], "Si152": [0.04, 2.41, 3.82], "O90": [-2.44, -4.43, -2.06]}, "end, those over 0.1 Å from the start": {"H249": [-1.07, 0.75, -1.26], "H247": [0.36, -0.01, 1.79], "H248": [0.23, 0.25, 0.16]}}, "other_routes_in_r²SCAN": ["Its top lies 0.15 eV over the given one's, and in it Si164–N246 doesn't change as named."], "run_times": ["r²SCAN relaxation in our DFT code (245 atoms): 64 s on 16 vCPUs (AMD EPYC).", "r²SCAN single point with a search for lower states in our DFT code, 2 runs (244 to 245 atoms): 119 to 209 s each on 16 vCPUs (AMD EPYC).", "sketches of the reaction's routes from a model of springs: 5 s on 2 vCPUs (AMD EPYC).", "searches for saddles and their ends with a learned potential, and not DFT (248 atoms): 155 s on one shared H100.", "r²SCAN single point in our DFT code, 4 runs (248 atoms): 39 to 70 s each on 16 vCPUs (AMD EPYC, Intel Xeon).", "r²SCAN relaxation of a reaction's end in our DFT code, 7 runs (244 to 248 atoms): 108 to 216 s each on 16 vCPUs (AMD EPYC).", "r²SCAN elastic band in our DFT code, 2 runs (248 atoms): 1,814 to 2,994 s each on 16 vCPUs (AMD EPYC, Intel Xeon).", "r²SCAN relaxation of a reaction's end in our DFT code, 2 runs (248 atoms): 15 to 20 s each on one H100.", "r²SCAN elastic band in our DFT code (248 atoms): 175 s on one H100.", "r²SCAN single point with a search for lower states in our DFT code, 3 runs (248 atoms): 15 to 29 s each on one H100.", "HSE06 single point with a search for lower states in our DFT code, 3 runs (248 atoms): 38 to 66 s each on one H100.", "HSE06 single point with a search for lower states in our DFT code, 2 runs (244 to 245 atoms): 32 to 33 s each on one H200.", "HISS single point with a search for lower states in our DFT code, 3 runs (248 atoms): 67 to 98 s each on one H100.", "HISS single point with a search for lower states in our DFT code, 2 runs (244 to 245 atoms): 48 to 60 s each on one H200.", "RPBE single point with a search for lower states in our DFT code, 3 runs (248 atoms): 13 to 22 s each on one H100.", "RPBE single point with a search for lower states in our DFT code, 2 runs (244 to 245 atoms): 85 to 116 s each on 16 vCPUs (AMD EPYC).", "r²SCAN+rVV10 single point with a search for lower states in our DFT code, 3 runs (248 atoms): 13 to 28 s each on one H100.", "r²SCAN+rVV10 single point with a search for lower states in our DFT code, 2 runs (244 to 245 atoms): 113 to 183 s each on 16 vCPUs (AMD EPYC).", "r²SCAN displacements of hydrogen in our DFT code, 3 runs (248 atoms): 654 to 1,022 s each on 16 vCPUs (Intel Xeon)."]}